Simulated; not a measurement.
{"material": "amorphous SiO₂/largely crystalline HfO₂ with an oxide layer of 75% Sc and 25% Ag", "family": "dipole layers between amorphous silica and largely crystalline hafnia", "design": {"dopant": "Sc", "codopant": "Ag", "share": 25}, "added_cations_1e14_per_cm2": {"Ag": 1.81, "Sc": 5.44}, "method": "Learned potentials made this structure. NEP89 quenched the two films, and PET-MAD relaxed them, and then, with every mass set to 25 u, melted the middle of the stack at 5000 K, held it at 3200 K for 4.5 ps, cooled it to 1400 K in 9 ps and then to 100 K, and relaxed it. r²SCAN at 500 eV (PAW, Γ point, dipole correction) then relaxed it for up to 12 steps, towards 0.12 eV/Å. Atoms tagged 0 stayed where the potentials put them, and those tagged 2 moved as one body. The undoped stacks' and crystalline oxides' values were calculated beforehand in the DFT code, with the same PAW files. A threshold shift is the vacuum step of a blank, which is the same stack with a layer of HfO₂, less this stack's.", "check_against_measurements": "This method missed its check: for six elements, differences between mean shifts were 0.32 V off, where 0.25 was allowed and predicting no change gives 0.44. That supports a large change's direction, and not its size. The other quantities are unchecked. No measured shift was compared for Ag. Measured with Sc alone, in other stacks: −0.05 V for a whole film of its oxide, with fixed charge taken out (Adachi et al., ECS Transactions 11(4), 157, 2007).", "limits": "There is no silicon channel, gate metal or fixed charge, and the layer was put at the interface by hand. The potentials have no explicit long-range electrostatics. PET-MAD's energies favour large dipoles more than r²SCAN's do, so it probably exaggerates differences between layers. The slab's free faces can set its gap. The melt's height is fixed by an assumed volume for each oxide, which the added thickness mostly repeats.", "note": "This is one small glass. Its step scatters from glass to glass by 0.6 to 1.2 V, depending on the layer, so only the mean of many is a prediction. A state's shares are as the DFT code divides it among the atoms, and another division would give other shares.", "zero_of_the_shifts": "The blank only adds HfO₂ to HfO₂, which should shift nothing, yet its vacuum step lies 0.26 ± 0.05 V from that of the stack with no layer, for an unknown cause. So the zero of these shifts is unsure by about that much, and those from the blank were mostly more negative than the measured ones.", "threshold_shift_of_all_cells_V": {"mean": -0.388, "standard_error": 0.074, "cells": 125, "mean_from_the_stack_with_no_layer": -0.122}, "r2SCAN": {"vacuum_step_hafnia_less_silica_eV": -0.373, "slab_gap_eV": 3.342, "highest_filled_state_shares": {"Si": 0.0, "O": 0.67, "Hf": 0.03, "Sc": 0.01, "Ag": 0.29}, "lowest_empty_state_shares": {"Si": 0.03, "O": 0.22, "Hf": 0.0, "Sc": 0.73, "Ag": 0.01}, "threshold_shift_V": -1.71, "largest_force_left_eV_per_angstrom": 0.119, "dopants": {"Ag": {"effective_coordination_number": 3.66, "oxygen_bond_angstrom": 2.412, "share_of_its_oxygens_on_Si": 0.67, "share_of_its_oxygens_on_Hf": 0.56}, "Sc": {"effective_coordination_number": 4.58, "oxygen_bond_angstrom": 2.07, "share_of_its_oxygens_on_Si": 0.4, "share_of_its_oxygens_on_Hf": 0.64}}, "Si_O_Si_bridges": 41, "oxygens_on_one_Si": 14, "O_O_bonds": 0}, "structure_from_the_learned_potentials": {"cell_angstrom": [10.5, 10.5, 29.0], "elements": "Si Si Si O O Si O Si O O O O O Si O Si O Si O O O Si O O Si O O O O O Si Si Si O Si Si O Si O O O O Si O Si O O O O O Si Si O O O Si Si O O O Si O O Si O O O O O O O O Hf O O O Hf O O O O O O O O O O O Hf Hf O O O O Hf O Hf Hf Hf Hf Hf O O O O Hf O Hf O Hf Hf O O O O Hf O O Hf O Hf Hf Hf O O Hf Hf O Hf Hf O O O O Hf O O O O O O O O O Sc Sc O O O O Ag O Ag Sc Sc O O Sc Sc O O O", "tags": "100000100111101010100010000011111100110000011010001111111110111101101000122212212212222111111221112121211212122211211122211221112212212111221221111111111111111111", "positions_angstrom": [[3.31, 4.799, 11.445], [4.351, 6.326, 9.06], [2.448, 8.462, 8.211], [2.838, 4.144, 6.371], [7.627, 9.33, 5.514], [5.653, 1.527, 7.961], [5.008, 0.936, 9.32], [7.677, 0.293, 6.208], [6.146, 0.677, 6.641], [10.302, 7.271, 13.524], [5.122, 8.641, 17.607], [4.082, 6.013, 10.634], [4.22, 8.06, 12.498], [7.079, 5.138, 6.314], [8.673, 9.957, 12.304], [1.261, 4.443, 6.621], [2.167, 4.291, 10.431], [0.442, 7.311, 6.562], [5.232, 9.149, 10.417], [1.574, 8.473, 6.828], [0.241, 3.421, 5.82], [9.214, 2.897, 6.136], [9.486, 5.144, 12.759], [8.537, 1.519, 5.477], [8.112, 7.9, 6.144], [5.745, 7.101, 8.902], [7.882, 7.853, 7.764], [10.353, 6.924, 8.013], [10.14, 3.698, 10.676], [0.499, 0.408, 11.338], [0.093, 7.541, 9.508], [9.571, 10.265, 10.956], [9.721, 5.877, 14.262], [0.299, 6.165, 10.345], [7.291, 6.694, 8.754], [4.309, 4.074, 7.05], [6.869, 7.717, 12.174], [7.484, 10.03, 13.447], [3.362, 9.729, 8.559], [4.557, 2.524, 7.362], [8.149, 4.062, 5.752], [8.451, 0.153, 7.626], [8.473, 1.536, 8.494], [9.643, 8.619, 10.412], [4.14, 10.217, 9.887], [7.405, 5.312, 7.905], [1.438, 8.419, 9.471], [3.285, 7.091, 8.126], [7.002, 2.208, 8.564], [9.685, 7.836, 5.709], [5.565, 8.649, 11.918], [10.102, 3.646, 12.333], [8.116, 6.467, 10.09], [1.45, 9.039, 12.692], [8.985, 2.681, 13.044], [8.648, 2.087, 14.524], [1.879, 0.014, 12.153], [8.914, 0.866, 9.954], [2.338, 0.921, 13.398], [4.376, 4.826, 8.484], [0.85, 8.429, 14.069], [4.015, 3.483, 12.054], [2.712, 5.496, 12.788], [0.724, 4.618, 9.843], [0.984, 4.418, 8.241], [3.093, 0.058, 11.062], [6.025, 10.035, 12.718], [9.368, 2.627, 7.734], [7.448, 1.006, 14.13], [7.318, 6.586, 5.579], [1.026, 5.926, 5.983], [5.529, 4.662, 6.124], [1.004, 10.212, 19.248], [3.839, 6.62, 21.7], [6.326, 1.374, 23.459], [3.839, 10.12, 21.702], [7.589, 4.134, 19.896], [6.369, 6.62, 21.503], [1.122, 6.616, 21.524], [5.455, 4.78, 19.818], [6.326, 4.871, 23.457], [3.527, 1.366, 23.52], [4.908, 1.219, 19.877], [8.766, 8.368, 23.523], [1.081, 4.867, 23.48], [6.326, 8.376, 23.453], [9.096, 3.113, 21.708], [5.391, 5.721, 14.308], [5.613, 6.665, 18.934], [4.205, 9.904, 18.925], [5.855, 6.082, 16.897], [9.729, 4.792, 19.893], [3.601, 6.652, 18.445], [6.368, 10.127, 21.499], [2.378, 6.617, 23.103], [4.505, 0.913, 17.352], [3.495, 7.863, 16.728], [6.536, 7.072, 15.345], [10.214, 1.365, 22.003], [9.152, 1.927, 17.325], [7.619, 10.118, 23.087], [0.845, 6.251, 18.12], [1.123, 10.118, 21.522], [5.38, 3.325, 17.302], [0.186, 3.187, 17.542], [2.378, 3.116, 23.103], [7.618, 5.984, 19.012], [10.211, 4.865, 22.005], [10.182, 0.021, 17.667], [7.619, 6.618, 23.09], [2.378, 10.117, 23.104], [9.095, 10.116, 21.706], [2.565, 8.892, 19.785], [7.651, 0.436, 16.878], [6.371, 3.116, 21.5], [4.069, 2.484, 18.598], [2.355, 1.225, 19.046], [5.088, 2.716, 14.72], [7.619, 3.114, 23.089], [3.526, 8.367, 23.519], [4.957, 4.87, 21.984], [9.534, 6.733, 18.794], [3.642, 6.835, 13.898], [1.123, 3.111, 21.521], [3.842, 3.118, 21.704], [8.993, 9.524, 16.344], [4.66, 4.392, 15.778], [2.586, 3.877, 18.559], [4.956, 8.371, 21.981], [4.958, 1.37, 21.983], [2.77, 3.463, 15.61], [1.082, 8.369, 23.48], [8.765, 4.864, 23.521], [4.797, 8.106, 15.134], [10.212, 8.368, 22.005], [2.14, 7.885, 14.869], [10.356, 1.344, 19.877], [7.859, 2.794, 18.612], [1.082, 1.369, 23.48], [8.768, 1.364, 23.522], [8.727, 7.801, 17.249], [9.096, 6.617, 21.711], [3.525, 4.869, 23.518], [5.203, 8.371, 19.952], [6.04, 1.673, 16.206], [0.993, 2.976, 19.39], [10.408, 8.262, 19.78], [8.213, 6.227, 14.665], [0.167, 5.219, 15.321], [3.209, 5.906, 15.897], [5.522, 1.9, 12.461], [9.83, 1.365, 15.346], [1.895, 0.498, 15.807], [2.067, 7.012, 19.648], [2.773, 2.86, 13.658], [1.01, 3.336, 12.962], [7.645, 8.974, 14.682], [8.649, 7.026, 11.822], [1.503, 4.656, 16.737], [7.946, 2.902, 15.754], [0.012, 9.345, 15.048], [2.485, 9.448, 17.447]]}, "structure_after_r2SCAN": {"cell_angstrom": [10.5, 10.5, 29.0], "elements": "Si Si Si O O Si O Si O O O O O Si O Si O Si O O O Si O O Si O O O O O Si Si Si O Si Si O Si O O O O Si O Si O O O O O Si Si O O O Si Si O O O Si O O Si O O O O O O O O Hf O O O Hf O O O O O O O O O O O Hf Hf O O O O Hf O Hf Hf Hf Hf Hf O O O O Hf O Hf O Hf Hf O O O O Hf O O Hf O Hf Hf Hf O O Hf Hf O Hf Hf O O O O Hf O O O O O O O O O Sc Sc O O O O Ag O Ag Sc Sc O O Sc Sc O O O", "tags": "100000100111101010100010000011111100110000011010001111111110111101101000122212212212222111111221112121211212122211211122211221112212212111221221111111111111111111", "positions_angstrom": [[3.306, 4.901, 11.449], [4.351, 6.326, 9.06], [2.448, 8.462, 8.211], [2.838, 4.144, 6.371], [7.627, 9.33, 5.514], [5.653, 1.527, 7.961], [4.985, 0.991, 9.309], [7.677, 0.293, 6.208], [6.146, 0.677, 6.641], [10.334, 7.462, 13.401], [5.194, 9.024, 17.429], [4.095, 6.089, 10.636], [4.147, 8.261, 12.394], [7.079, 5.138, 6.314], [8.67, 10.086, 12.279], [1.261, 4.443, 6.621], [2.188, 4.39, 10.415], [0.442, 7.311, 6.562], [5.279, 9.233, 10.368], [1.574, 8.473, 6.828], [0.241, 3.421, 5.82], [9.214, 2.897, 6.136], [9.587, 5.278, 12.692], [8.537, 1.519, 5.477], [8.112, 7.9, 6.144], [5.745, 7.101, 8.902], [7.882, 7.853, 7.764], [10.353, 6.924, 8.013], [10.167, 3.742, 10.641], [0.512, 0.514, 11.305], [0.072, 7.575, 9.513], [9.596, 10.333, 10.947], [9.758, 6.08, 14.158], [0.314, 6.206, 10.331], [7.291, 6.694, 8.754], [4.309, 4.074, 7.05], [6.801, 7.844, 12.249], [7.479, 10.249, 13.4], [3.362, 9.729, 8.559], [4.557, 2.524, 7.362], [8.149, 4.062, 5.752], [8.451, 0.153, 7.626], [8.473, 1.536, 8.494], [9.645, 8.686, 10.414], [4.142, 10.26, 9.862], [7.405, 5.312, 7.905], [1.426, 8.44, 9.457], [3.285, 7.091, 8.126], [7.002, 2.208, 8.564], [9.685, 7.836, 5.709], [5.544, 8.807, 11.903], [10.157, 3.766, 12.291], [8.109, 6.55, 10.109], [1.521, 9.164, 12.61], [8.996, 2.83, 12.947], [8.663, 2.318, 14.45], [1.912, 0.155, 12.105], [8.921, 0.908, 9.94], [2.376, 1.068, 13.342], [4.376, 4.826, 8.484], [0.837, 8.633, 13.977], [4.027, 3.588, 12.02], [2.718, 5.608, 12.786], [0.74, 4.672, 9.829], [0.984, 4.418, 8.241], [3.112, 0.186, 11.011], [6.028, 10.209, 12.659], [9.368, 2.627, 7.734], [7.45, 1.234, 14.065], [7.318, 6.586, 5.579], [1.026, 5.926, 5.983], [5.529, 4.662, 6.124], [1.12, 10.632, 19.123], [3.986, 7.1, 21.556], [6.473, 1.854, 23.316], [3.986, 10.599, 21.558], [7.719, 4.595, 19.764], [6.516, 7.1, 21.359], [1.269, 7.096, 21.38], [5.62, 5.267, 19.678], [6.472, 5.351, 23.313], [3.674, 1.846, 23.376], [5.022, 1.671, 19.727], [8.913, 8.848, 23.379], [1.228, 5.346, 23.336], [6.473, 8.856, 23.309], [9.243, 3.593, 21.564], [5.355, 5.977, 14.14], [5.783, 7.124, 18.763], [4.337, 10.31, 18.797], [5.986, 6.469, 16.728], [9.889, 5.232, 19.748], [3.75, 7.064, 18.358], [6.515, 10.607, 21.355], [2.525, 7.097, 22.959], [4.571, 1.266, 17.22], [3.559, 8.208, 16.626], [6.533, 7.361, 15.086], [10.36, 1.845, 21.859], [9.248, 2.288, 17.274], [7.766, 10.598, 22.944], [1.004, 6.678, 18.001], [1.27, 10.598, 21.378], [5.48, 3.674, 17.174], [0.266, 3.57, 17.412], [2.525, 3.596, 22.959], [7.775, 6.434, 18.865], [10.358, 5.345, 21.862], [10.284, 0.397, 17.552], [7.766, 7.098, 22.946], [2.525, 10.597, 22.96], [9.242, 10.596, 21.562], [2.719, 9.346, 19.685], [7.719, 0.803, 16.834], [6.518, 3.596, 21.356], [4.124, 2.862, 18.444], [2.45, 1.648, 18.898], [5.115, 2.98, 14.618], [7.766, 3.594, 22.945], [3.673, 8.847, 23.375], [5.104, 5.35, 21.84], [9.695, 7.166, 18.687], [3.575, 7.062, 13.824], [1.27, 3.591, 21.377], [3.988, 3.598, 21.56], [9.076, 9.914, 16.245], [4.719, 4.68, 15.652], [2.68, 4.307, 18.427], [5.103, 8.851, 21.838], [5.106, 1.849, 21.839], [2.837, 3.771, 15.54], [1.229, 8.848, 23.336], [8.912, 5.344, 23.377], [4.777, 8.375, 14.958], [10.359, 8.847, 21.861], [2.081, 8.09, 14.845], [10.455, 1.794, 19.718], [7.972, 3.238, 18.504], [1.23, 1.849, 23.336], [8.916, 1.844, 23.378], [8.941, 8.194, 17.142], [9.243, 7.097, 21.567], [3.672, 5.349, 23.374], [5.38, 8.834, 19.796], [6.124, 1.986, 16.117], [1.076, 3.43, 19.261], [10.566, 8.723, 19.647], [8.214, 6.476, 14.375], [0.176, 5.508, 15.275], [3.289, 6.21, 15.846], [5.593, 2.096, 12.402], [9.838, 1.598, 15.277], [1.937, 0.705, 15.655], [2.212, 7.462, 19.529], [2.835, 3.023, 13.651], [1.049, 3.456, 12.945], [7.63, 9.234, 14.655], [8.576, 7.132, 11.873], [1.598, 5.033, 16.652], [8.002, 3.211, 15.634], [-0.024, 9.639, 14.831], [2.528, 9.79, 17.341]]}, "run_times": ["melt and quench of 2 cells with the learned potential PET-MAD, 64 runs (162 atoms): 1,986 to 4,595 s each on 4 vCPUs (AMD EPYC, Intel Xeon).", "r²SCAN relaxation, 125 runs (162 atoms): 136 to 668 s each on 16 vCPUs (AMD EPYC, Intel Xeon).", "HSE06 single point, 4 runs (162 atoms): 524 to 683 s each on 16 vCPUs (AMD EPYC)."]}